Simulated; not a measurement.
{"formula": "CaHAsO4·H2O", "space_group": "Pbcn", "property": "point defect", "of": {"defect": "Mo on As's site"}, "method": {"name": "r²SCAN+rVV10 supercell at one k-point, searched from several starting structures in PBEsol, corrected for its size, and set against HSE06's band edges", "program": "VASP 6.6.1, with our DFT code for the band edges and the permittivity, and pydefect 0.10.1 for the correction"}, "notes": ["Charges from +1 to −1 were calculated, in a supercell of 160 atoms whose images lie 10.5 Å apart. There, at one mean-value k-point, away from Γ, VASP relaxed eleven defect structures with PBEsol, and then, with r²SCAN+rVV10, the best at each charge that the defect held. A relaxation stops, often at its first step in the second functional, once it is predicted to gain under 4 meV more in the first or 8 meV in the second, and that gain is counted. One that runs out of steps may have up to 50 meV left. The size correction (after Kumagai and Oba) uses a static permittivity of 6.5 to 8.1 by axis.", "Only the nearest neighbours are listed, so longer bonds may be left out.", "The remaining notes are on the crystal's structure and ground state.", "The gap in r²SCAN+rVV10 is typically 20 to 30% too narrow, by our tests."], "caution": "Some of these results are doubtful; see the notes after them.", "values": {"stable_charges": null, "transition_levels": null, "formation_energy_with_fermi_level_at_valence_band_top_eV": null, "formation_energy_with_fermi_level_in_mid_gap_eV": null}, "structure": {"cell": {"a": 6.877, "b": 7.885, "c": 15.766}, "sites": [["Ca", "8d", 0.1238, 0.1844, 0.0459], ["H", "8d", 0.0841, 0.1254, 0.6498], ["H", "8d", 0.172, 0.0126, 0.2137], ["H", "8d", 0.1857, 0.236, 0.3118], ["As", "8d", 0.1258, 0.4393, 0.8875], ["O", "8d", 0.0438, 0.303, 0.577], ["O", "8d", 0.0448, 0.3677, 0.364], ["O", "8d", 0.1074, 0.0051, 0.6595], ["O", "8d", 0.2037, 0.0626, 0.465], ["O", "8d", 0.2181, 0.3533, 0.7943]], "relaxed_in": "r²SCAN+rVV10", "starting_structure": "a measured one from the Crystallography Open Database"}, "ground_state": {"method": "r²SCAN+rVV10", "program": "our DFT code", "energy_above_hull_meV_per_atom": 5, "magnetic_order": "none"}, "notes_on_the_results": {"notes": ["The band edges are HSE06's, by our DFT code, 6.3 eV apart. Aligned by the mean electrostatic potential, HSE06's valence-band top lies 0.81 eV below r²SCAN+rVV10's, and its conduction-band bottom 0.51 eV above r²SCAN+rVV10's, whose gap is 4.95 eV with the supercell's settings. Unless it is said below, a deep level stays put while those edges move, so its depth changes by that edge's shift.", "The defect's levels aren't settled, since at a charge of 0 a run didn't finish or didn't settle.", "The study goes on without counting those runs of the defect, so none of the numbers below is settled. As the Fermi level rises through the gap, the defect's charge goes from +1 to 0, then −1. (+1/0) lies 4.29 eV above the valence-band top and 1.99 eV below the conduction-band bottom. (0/−1) lies 5.71 eV above the valence-band top and 0.56 eV below the conduction-band bottom. A missing state could only deepen the donor level.", "At a charge of +1, it has 4 O at 1.77 Å, where As had 4 O at 1.66 to 1.74 Å. At a charge of 0, with one unpaired electron and 85% of the atoms' spin on one Mo, it has 4 O at 1.80 to 1.91 Å, where As had 4 O at 1.66 to 1.74 Å. At a charge of −1, it has 4 O at 1.80 to 1.98 Å, where As had 4 O at 1.66 to 1.74 Å.", "Formation energy, not settled: 0.85 eV with the Fermi level in mid-gap (−2.29 eV at the valence-band top and 1.44 eV at the conduction-band bottom), under the conditions of growth that favour the defect most, with chemical potentials, counted from the elements at 0 K, of −3.73 eV for Mo and −0.69 eV for As, in equilibrium with H₂ gas at 1000 K and 1 bar, solid H₂O from the Materials Project, solid CaAs₂O₆ from the Materials Project, solid Ca₅(AsO₄)₃(OH) from the Materials Project and solid CaMoO₄ from the Materials Project. Where the energy is below zero, the defect would form until it had moved the Fermi level. These energies put the crystal 5 meV per atom above its competing phases of other formulas, which is within the functional's error, so it is taken as level with them, which narrows the chemical potentials' range or fixes them.", "At a charge of 0 the defect can capture a hole from the valence-band top, which frees 4.29 eV. Its luminescence isn't settled, since its levels aren't, so these numbers are only for information. The atoms then move, by 3.2 amu^½ Å in mass-weighted distance, and give 1.54 eV to phonons, so the emission peaks at 2.74 eV. Of that relaxation, 0.37 eV is the correction for the cell's size, mostly for the ions' polarisation beyond it. The motion and its forces are only those within the cell. By the forces that set off that motion, the phonons' mean energy is 99 meV, and so the Huang–Rhys factor is 16. That makes the band 0.92 eV wide at half its height in the cold, and 0.94 eV at 300 K. The two states' parabolas cross 1.2 eV up, which is the classical barrier to capture without light. Any error in HSE06's gap passes into these energies.", "At a charge of 0 at least one starting structure didn't settle, or rearranged the whole cell, and is left out. Where Mo has a partly filled d or f shell, its levels are less sure, since r²SCAN misplaces such a shell."], "on_the_method": {"known_error": "Twenty donors' levels were 0.15 eV from measured ones on average, but the seven deeper than 0.1 eV were 0.4 off and the worst 1.4; formation energies were 0.5 eV off for Schottky and Frenkel pairs, nearly all in halides, and a like calculation of neutral oxygen vacancies was 0.8 eV off."}}, "run_times": {"this_property": ["Our DFT code, r²SCAN single point, 2 runs (80 atoms): 17 s (12 k-points) and 28 s (48 k-points) on 16 vCPUs (AMD EPYC).", "Our DFT code, r²SCAN single point with band energies, 3 runs (80 atoms): from 13 s (30 k-points, bands at 4 k-points) to 34 s (12 k-points, bands at 22 k-points) on 16 vCPUs (AMD EPYC), summing to 66 s.", "Our DFT code, HSE06 single point with band energies (80 atoms, 8 k-points, bands at 1 k-point): 3.0 min on 32 vCPUs (AMD EPYC).", "Our DFT code, r²SCAN DFPT Γ-point phonons, permittivity and Born charges with their ground state (80 atoms, 12 k-points, further k-points of its own for the field's response): 3.4 min on 16 vCPUs (AMD EPYC).", "pydefect, finite-size charge corrections, 16 runs: 2 to 3 s each on 4 vCPUs (AMD EPYC), summing to 40 s.", "Its runs, timed or not, include those on the perfect crystal, and any on an element, but not those behind its hull of competing phases."]}}